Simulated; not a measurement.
{"formula": "Ba4Cu3O6Se", "space_group": "Im-3m", "property": "optical response and colour of a metal", "method": {"name": "r²SCAN", "program": "dft", "known_error": "In our tests on 21 metals, its reflectance near 633 nm missed the measured one by 4 percentage points in the median, but by 19 to 28 in copper, TiN and AuAl₂, and in an earlier test by 38 in VN."}, "notes": ["The spectrum is that of independent particles, without local fields or spin–orbit coupling. The free electrons' damping isn't calculated, but taken as 0.1 eV. The transitions between bands are smeared by 0.1 eV, and their lifetimes, which would smooth peaks and dips, are left out.", "A reflectance is a flat surface's at normal incidence, and the colour is that of its mirror reflection in daylight. They and ε are means over polarisations. The film is free-standing and has that mean ε, and the sunlight is AM1.5G. The sphere is far smaller than the wavelength, and a value for a range is a mean over photon energy. The dip is the lowest clear local minimum from 390 to 750 nm, and its place is only rough.", "r²SCAN puts the filled d bands of Cu too high, so any transitions from them begin too low, in a true metal by some tenths of an eV. Correlation, which makes the electrons of a narrow d band heavier, is left out, so the real plasma energies are probably lower.", "The lowest plasmon is taken as the first energy at which ε₁ rises through zero with an ε₂ under 2, or under 5 if that zero is sharp.", "The remaining notes are on the crystal's structure and ground state.", "r²SCAN binds monovalent Cu in oxides too weakly against divalent Cu and the metal, by about 0.1 eV for each Cu atom in our test against measurement. So it makes Cu₂O unstable against CuO and Cu, though the real one is stable."], "values": {"unscreened_plasma_energy_of_free_electrons_eV": 2.28, "lowest_plasmon_eV": null, "interband_onset_eV": null, "reflectance_percent": {"450 nm": 11, "550 nm": 9, "633 nm": 11, "650 nm": 11}, "permittivity_at_633_nm": {"ε1": 2.7, "ε2": 2.0}, "dip_in_reflectance": {"wavelength_nm": 540, "reflectance_percent": 9}, "interband_ε2": {"0.5 eV": 5.9, "0.75 eV": 4.7, "1 eV": 5.2, "1.25 eV": 4.8, "1.5 eV": 2.5, "2 eV": 2.0, "3 eV": 1.0, "5 eV": 5.2}, "colour_CIELAB": {"L*": 37, "a*": 7, "b*": -3, "C*": 8}, "sunlight_absorbed_by_an_opaque_piece_percent": 79, "daylight_through_a_10_nm_film_percent": 84, "absorption_of_a_small_sphere_in_water_um2_per_um3": {"400 to 700 nm": 7.4, "700 to 1350 nm": 15}, "mean_interband_ε2_from_800_to_2500_nm": 4.6}, "structure": {"cell": {"a": 7.844}, "sites": [["Ba", "8c", 0.25, 0.25, 0.25], ["Cu", "6b", 0, 0.5, 0.5], ["O", "12d", 0.25, 0, 0.5], ["Se", "2a", 0, 0, 0]], "relaxed_in": "r²SCAN", "starting_structure": "a calculated one from the Materials Project"}, "ground_state": {"method": "r²SCAN", "program": "dft", "energy_above_hull_meV_per_atom": 9, "magnetic_order": "none"}, "notes_on_the_results": {"notes": ["The mean ε₁ first rises through zero at 0.89 eV, but with an ε₂ of 5.4 that is too damped to count as a plasmon. The mean ε has no plasmon up to 20 eV.", "Up to 8 eV, the mean ε₂ of the transitions between bands has local peaks of 5.7 at 1.1 eV and 5.6 at 5.3 eV. It is already over 1 at 0.3 eV, the lowest energy that is looked at, so no onset is given. But it falls under 1 higher up. Counting only energies below 5 eV, it stays there longest from 3.05 eV, and that stretch ends at 3.81 eV.", "Between 0.5 and 5 eV, a small sphere of it in water absorbs with its most prominent peak at 1.32 eV, where its cross-section for each volume is 22 μm² per μm³ and ε is −0.36 + 3.9i. By 5 eV that cross-section has risen further, to 33. The sphere's plasmon needs ε₁ near −3.5 and a small ε₂."]}, "run_times": {"this_property": ["r²SCAN single point with independent-particle optics (14 atoms, 7×7×7 k-mesh, 167 bands, k·p interpolation between the k-points): 77 s on 4 vCPUs (Intel Xeon)."]}}